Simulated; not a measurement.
{"formula": "ReAl12", "space_group": "Im-3", "property": "surface energy and work function", "of": {"face": "(2 1 1)", "terminations": ["2 Al, with Al at 0.22 Å beneath it as cut", "Al, with Al at 0.34 Å, Al at 0.71 Å and Al at 0.94 Å beneath it as cut"]}, "method": {"name": "r²SCAN on a slab", "program": "dft", "known_error": "In our r²SCAN tests, work functions were 0.2 eV too low on average and up to 0.7 (37 faces of 16 crystals), and five elements' mean surface energies within 21% of measurement; compounds' are untested."}, "notes": ["The surface stress is rough: in our test on one face of a metal, it went from 0.8 to 1.9 N/m with the mesh and the thickness.", "The cut breaks 40.8 Al–Al (2.74 to 2.87 Å) and 7.3 Re–Al (2.70 Å) bonds per nm², for the two new faces together.", "The slab's two sides differ, so its energy and stress are their means, and any pair of numbers is in the order of the terminations.", "The slab is bare and stoichiometric. A learned potential (PET-OMat) chose its cut and starting positions, from which r²SCAN relaxed it, with its middle held. A reconstruction may have been missed, and no other thickness was tried.", "The values leave out spin–orbit coupling."], "structure": {"cell": {"a": 7.481}, "sites": [["Re", "2a", 0, 0, 0], ["Al", "24g", 0, 0.1876, 0.308]], "relaxed_in": "r²SCAN", "starting_structure": "a calculated one from the Materials Project", "slab": {"atoms": 52, "thickness_A": 12.2, "surface_cell": {"a": 6.48, "b": 10.58, "gamma": 90.0}}}, "values": {"mean_surface_energy_J_per_m2": 1.39, "work_function_eV": [4.18, 4.26], "mean_tensile_surface_stress_averaged_over_directions_N_per_m": 1.3, "outer_atoms_move_out_from_slab_middle_A": [{"Al": {"least": -0.17, "greatest": -0.07}}, {"Al": -0.18}]}, "ground_state": {"method": "r²SCAN", "program": "dft", "energy_above_hull_meV_per_atom": 0, "magnetic_order": "none"}, "notes_on_the_results": {"notes": ["Another cut of this face gives 1.29 J/m²."]}, "run_times": {"this_property": ["The learned potential PET-OMat, first guess at the structure, which DFT may not use (13 atoms): 8 s on 4 vCPUs (AMD EPYC).", "The learned potential PET-OMat, screening and relaxations of candidate slabs, 4 runs: from 35 s (at most 112 atoms, 1 face) to 1.8 min (at most 112 atoms, 8 faces) on 16 vCPUs (Intel Xeon), summing to 4.3 min.", "r²SCAN relaxation in a fixed cell, 4 runs (cell with vacuum, 5 steps): from 13 s (26 atoms, 36 k-points) to 62 s (52 atoms, 24 k-points) on 16 vCPUs (AMD EPYC), summing to 2.3 min.", "r²SCAN single point, 7 runs: from 15 s (26 atoms, 81 k-points, cell with vacuum) to 97 s (52 atoms, 54 k-points, cell with vacuum) on 16 vCPUs, summing to 4.6 min.", "Together these used 3.0 vCPU-hours.", "These runs were for 4 cuts of its faces together."]}}